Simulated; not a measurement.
{"formula": "ZnTe", "space_group": "F-43m", "property": "the electronic and static permittivities, Born charges and optical vibrations at Γ", "method": {"name": "the dielectric response, starting from the crystal as relaxed in revPBE", "program": "our DFT code", "run_in": "revPBE", "as_run": ["Our DFT code calculated the response to a field and the vibrations at Γ by perturbation theory in revPBE, for the relaxed crystal. The k-mesh may be coarse for the vibrations. It wasn't refined further, since a small error in their forces would change the static permittivity by under 4%."], "by_quantity": ["birefringence: revPBE, of the electrons alone, at long wavelengths; in size", "refractive index: revPBE, of the electrons alone, at long wavelengths"], "in_general": "Perturbation theory gives the electronic permittivity and, except in most magnets, the Born charges. Where it can't take the ground state's functional, another stands in. Harmonic vibrations give the ions' part. Against measurements, r²SCAN's electronic permittivity was typically 5% off (HSE06's 2%), at worst 31% high or 66% low, and the top frequency 3%. Across 120 crystals, r²SCAN's static permittivity was typically 4% off below 20, and 21% above. Our DFT code gives the electrons' response and force constants. A repeat uses VASP. Our own scripts take slopes where runs give only forces or Berry phases, impose symmetry and sum rules, find the modes, and apply Gonze and Lee's formulas.", "caveats": ["In our tests r²SCAN's ε∞ was 7% above measurement in GaAs, but 29% in Cu₂O, whose band edge has d states."]}, "notes": ["Our DFT code calculated the response to a field and the vibrations at Γ by perturbation theory in revPBE, for the relaxed crystal. The k-mesh may be coarse for the vibrations. It wasn't refined further, since a small error in their forces would change the static permittivity by under 4%."], "caution": "Some of these results are doubtful; see the notes after them.", "values": {"electronic_permittivity": 8.93, "static_permittivity": 12.3, "refractive_index": 2.989, "birefringence": 0, "lowest_optical_vibration_at_Γ_in_cm⁻¹": 161, "highest_vibration_at_Γ_without_the_longitudinal_shift_in_cm⁻¹": 161, "highest_vibration_at_Γ_with_the_longitudinal_shift_in_cm⁻¹": 189}, "structure": {"cell": {"a": 6.242}, "sites": [["Zn", "4a", 0, 0, 0], ["Te", "4c", 0.25, 0.25, 0.25]], "relaxed_in": "revPBE", "starting_structure": "a measured one from the Crystallography Open Database"}, "notes_on_the_results": {"notes": ["Electronic permittivity ε∞, with the ions held: 8.93. Well below the gap and above the vibrations, the mean gives a refractive index of 2.989. In revPBE, whose gaps are usually too narrow, the least direct gap is only 1.04 eV, so the index and the figures that follow from it may be too large. In our tests r²SCAN's ε∞ was 7% above measurement in GaAs, but 29% in Cu₂O, whose band edge has d states.", "Born charges in e, as means over directions: Zn +2.15, Te −2.15.", "Static permittivity, with the ions free and the cell held: 12.3. The ions' part comes from the vibration at 161 cm⁻¹, whose kinetic energy is 66% Zn and 34% Te.", "Optical vibrations at Γ, without the longitudinal shift, in cm⁻¹: 161* (×3). Those marked * are infrared-active. With the field that a long polar wave brings, the highest frequency in any direction is 189 cm⁻¹."], "on_the_method": {"caveats": ["In revPBE, whose gaps are usually too narrow, the least direct gap is only 1.04 eV, so the index and the figures that follow from it may be too large."]}}, "run_times": {"this_calculation": ["Our DFT code, revPBE DFPT Γ-point phonons, permittivity and Born charges with their ground state (2 atoms, 7×7×7 k-mesh, 10×10×10 non-uniform k-mesh for the field's response in a reduced basis): 62 s on 4 vCPUs (Intel Xeon)."]}}